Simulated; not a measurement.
{"formula": "InIBr", "space_group": "C2", "property": "electric field gradients and quadrupole couplings", "method": {"name": "r²SCAN+rVV10", "program": "dft", "known_error": "In our tests on 74 crystals, 83 quadrupole couplings of various elements lay typically 10% from the measured ones, and within 25% four times in five, though small ones can be far off."}, "notes": ["The gradients are for atoms at rest. Vzz is the tensor's principal value of largest size. A coupling is the size of eQVzz/h, for the isotope's tabulated quadrupole moment Q (Stone, IAEA, INDC(NDS)-0833, 2021). A site's number counts its element's sites in the structure's order.", "Spin–orbit coupling is left out, which can move the gradients at and beside In and I. In our tests it moved some heavy elements' by next to nothing, and Bi's in Bi₂Se₃ by over half.", "The remaining notes are on the crystal's structure and ground state.", "The gap of a halide in r²SCAN+rVV10 is typically 25 to 35% too narrow, by our tests."], "caution": "Some of these results are doubtful; see the notes after them.", "structure": {"cell": {"a": 10.109, "b": 8.607, "c": 7.113, "beta": 129.55}, "sites": [["In", "2a", 0, 0, 0], ["In", "2a", 0, 0.494, 0], ["I", "4c", 0.1855, 0.3218, 0.4153], ["Br", "4c", 0.1878, 0.6728, 0.9735]], "relaxed_in": "r²SCAN+rVV10", "starting_structure": "a calculated one from the Alexandria database"}, "values": {"sites": {"In1": {"Vzz_1e21_V_per_m2": 1.59, "asymmetry": 0.47, "isotope": "115In", "quadrupole_coupling_size_MHz": 29.6, "highest_NQR_line_MHz": 4.85}, "In2": {"Vzz_1e21_V_per_m2": 2.48, "asymmetry": 0.96, "isotope": "115In", "quadrupole_coupling_size_MHz": 46.3, "highest_NQR_line_MHz": 7.1}, "I": {"Vzz_1e21_V_per_m2": 56.4, "asymmetry": 0.42, "isotope": "127I", "quadrupole_coupling_size_MHz": 938, "highest_NQR_line_MHz": 272}, "Br": {"Vzz_1e21_V_per_m2": 32.5, "asymmetry": 0.46, "Vzz_axis": "towards a neighbouring In", "isotope": "79Br", "quadrupole_coupling_size_MHz": 242, "highest_NQR_line_MHz": 125}}}, "ground_state": {"method": "r²SCAN+rVV10", "program": "dft", "energy_above_hull_meV_per_atom": 41, "magnetic_order": "none"}, "notes_on_the_results": {"notes": ["By Löwdin's projections, Br's p orbital along the axis of Vzz holds 1.59 electrons, and the two across it 1.88 each on average. These counts move charge from anions to cations, so they compare only between sites with like neighbours, and to about 0.03 electron. In our tests such counts followed large changes of a gradient, but not always those of about 10%.", "Where the asymmetry is near 1, Vzz's sign and axis say little."]}, "run_times": {"this_property": ["r²SCAN+rVV10 single point with electric field gradients (6 atoms, 180 k-points): 36 s on 4 vCPUs (Intel Xeon).", "r²SCAN+rVV10 single point (6 atoms, 180 k-points): 35 s on 4 vCPUs (Intel Xeon).", "Together these used 4.7 vCPU-minutes."]}}